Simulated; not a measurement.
{"formula": "V5CrSi2", "space_group": "P-4m2", "property": "surface energy and work function", "of": {"face": "(0 0 1)", "termination": "half a plane of V, with V2Si at 1.16 Å beneath it as cut"}, "method": {"name": "r²SCAN on a slab", "program": "dft", "known_error": "In our r²SCAN tests on four faces of Fe and Ni, work functions were 0.25 to 1.0 eV too low, and Fe's mean surface energy matched measurement; other magnets' are untested."}, "notes": ["The slab was started in the crystal's magnetic order, and no other was tried at the face.", "The surface stress is rough: in our test on one face of a metal, it went from 0.8 to 1.9 N/m with the mesh and the thickness.", "The moments are sizes, for each element's outermost atoms, however deep those lie. Each is within a sphere whose radius is about 0.4 of its atom's shortest bond, so a change in that bond at the face changes the value by that alone.", "The cut leaves half of one plane on each side, and a face that ends in a whole plane can have very different values.", "The cut breaks 37.0 V–V (2.84 to 2.85 Å), 27.8 V–Si (2.60 Å) and 4.6 V–Cr (2.32 Å) bonds per nm², for the two new faces together.", "The slab is bare and stoichiometric. A learned potential (PET-OMat) chose its cut and starting positions, from which r²SCAN relaxed it. A reconstruction may have been missed, and no other thickness was tried.", "The remaining notes are on the crystal's structure and ground state.", "r²SCAN puts the magnetic metals Cr, Fe and Co too low in energy beside many of their compounds, so one that has been made can seem unstable, most of all where that element is among its competing phases.", "r²SCAN can give a metal moments that are too large, or that the real one lacks, and can choose the wrong order."], "caution": "Some of these results are doubtful; see the notes after them.", "structure": {"cell": {"a": 4.648, "c": 4.649}, "sites": [["V", "1a", 0, 0, 0], ["V", "4k", 0.2525, 0.5, 0.2506], ["Cr", "1d", 0, 0, 0.5], ["Si", "2g", 0, 0.5, 0.7506]], "relaxed_in": "r²SCAN", "starting_structure": "a calculated one from the Open Quantum Materials Database", "slab": {"atoms": 64, "thickness_A": 18.6, "surface_cell": {"a": 6.57, "b": 6.57, "gamma": 90.0}}}, "values": {"surface_energy_J_per_m2": 2.63, "work_function_eV": 3.82, "tensile_surface_stress_averaged_over_directions_N_per_m": 2.1, "outer_atoms_move_out_from_slab_middle_A": {"V": -0.02}, "moment_within_spheres_of_topmost_atoms_μB": {"V": 1.81, "Cr": {"least": 0.91, "greatest": 2.21}}, "their_moment_within_spheres_in_the_crystal_μB": {"V": 0.55, "Cr": 1.08}}, "ground_state": {"method": "r²SCAN", "program": "dft", "energy_above_hull_meV_per_atom": 1, "magnetic_order": "antiferromagnetic"}, "notes_on_the_results": {"notes": ["Those differ slightly, which adds to the error of any difference between the runs, and can by itself fail a check.", "Another cut of this face, which the learned potential puts about as low or lower, wasn't calculated to the end or failed a check."]}, "run_times": {"this_property": ["The learned potential PET-OMat, first guess at the structure, which DFT may not use (32 atoms): 9 s on 4 vCPUs (Intel Xeon).", "The learned potential PET-OMat, screening and relaxations of candidate slabs, 4 runs: from 40 s (at most 96 atoms, 1 face) to 1.9 min (at most 128 atoms, 2 faces) on 16 vCPUs (AMD EPYC), summing to 5.0 min.", "r²SCAN relaxation in a fixed cell (96 atoms, 16 k-points, spin-polarised, cell with vacuum, 5 steps): 3.8 h on 16 vCPUs (Intel Xeon).", "r²SCAN relaxation in a fixed cell (96 atoms, 16 k-points, spin-polarised, cell with vacuum, 5 steps): 9.8 h on 32 vCPUs (Intel Xeon).", "r²SCAN single point, with its SCF unconverged, 2 runs (96 atoms, 36 k-points, spin-polarised, cell with vacuum): 2.4 to 4.7 h each on 32 vCPUs (Intel Xeon).", "r²SCAN single point, out of memory (96 atoms, 36 k-points, spin-polarised, cell with vacuum): 7 s on 32 vCPUs (Intel Xeon).", "r²SCAN relaxation in a fixed cell, with its SCF unconverged (96 atoms, 16 k-points, spin-polarised, cell with vacuum): 5.5 h on 16 vCPUs (Intel Xeon).", "r²SCAN single point, 8 runs (spin-polarised): from 76 s (32 atoms, 567 k-points) to 15 min (64 atoms, 81 k-points, cell with vacuum) on 16 vCPUs, summing to 65 min.", "r²SCAN relaxation in a fixed cell, 4 runs (64 atoms, spin-polarised, cell with vacuum): from 7.5 min (24 k-points, 6 steps) to 22 min (36 k-points, 7 steps) on 16 vCPUs (Intel Xeon), summing to 51 min.", "Together these used 723 vCPU-hours.", "These runs were for 6 cuts of its faces together."]}}